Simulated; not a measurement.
{"formula": "Fe2RhPt8", "space_group": "C2/m", "property": "Bader charges", "method": {"name": "r²SCAN, with Bader's analysis of the density", "program": "our DFT code", "known_error": "In our tests on over 100 crystals, our DFT code's and VASP's mean charges of an element differed by 0.01 e in the median, and by about 0.3 e at most, in perchlorates, where our DFT code's match a calculation with all the electrons."}, "notes": ["Sites are numbered by element in the order of the structure's list, and are given only where an element's atoms differ by 0.05 e or more.", "A Bader charge is not an oxidation state: in a salt it's usually smaller, and in an alloy it also counts how the atoms share the space.", "Our own script averages the atoms' charges, and gives any maximum of the density on a bond between two like atoms of a non-metal or metalloid to those atoms.", "Electrons between the atoms, as in an electride, count as an atom's unless the density has a maximum there.", "The values leave out spin–orbit coupling.", "The remaining notes are on the crystal's structure and ground state.", "r²SCAN puts the magnetic metals Cr, Fe and Co too low in energy beside many of their compounds, so one that has been made can seem unstable, most of all where that element is among its competing phases.", "The magnetic orders were compared without spin–orbit coupling, which is strong on Rh, and can change which is lowest.", "r²SCAN can give a metal moments that are too large, or that the real one lacks, and can choose the wrong order."], "values": {"mean_charges_e": {"Fe": 0.98, "Rh": 0.25, "Pt": -0.27}, "charges_of_unlike_sites_e": {"Pt1": -0.31, "Pt2": -0.27, "Pt3": -0.34, "Pt4": -0.18}, "mean_basin_volumes_Å3": {"Fe": 9.5, "Rh": 13.7, "Pt": 16.2}}, "structure": {"cell": {"a": 14.002, "b": 3.895, "c": 6.196, "beta": 106.33}, "sites": [["Fe", "4i", 0.2751, 0, 0.3535], ["Rh", "2a", 0, 0, 0], ["Pt", "4i", 0.0984, 0, 0.4567], ["Pt", "4i", 0.1814, 0, 0.9144], ["Pt", "4i", 0.3568, 0, 0.799], ["Pt", "4i", 0.4527, 0, 0.2715]], "relaxed_in": "r²SCAN", "starting_structure": "a calculated one from the Alexandria database"}, "ground_state": {"method": "r²SCAN", "program": "our DFT code", "energy_above_hull_meV_per_atom": 38, "magnetic_order": "ferromagnetic"}, "run_times": {"this_property": ["Our DFT code, r²SCAN single point with Bader charges (11 atoms, 640 k-points, spin-polarised): 73 s on 16 vCPUs (Intel Xeon)."]}}